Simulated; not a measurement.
{"formula": "TiRuIrAl", "space_group": "F-43m", "property": "refractive index and optical absorption", "method": {"name": "r²SCAN by independent particles, moved to HSE06's gap, without excitons, local fields, phonons or spin–orbit coupling", "program": "dft", "known_error": "In our tests on 54 crystals with direct gaps over 1.2 eV, it missed the refractive index measured below the gap by 3% on average, while Abbe numbers were about a quarter too high, and absorption near the edge was often only half the measured."}, "notes": ["The onsets share the error of HSE06's gap. In our tests on 13 compounds of Ru, Rh or Os without moments, to which it gave under 2.3 eV, HSE06's gap was always wider than the measured one, by 0.35 eV on average.", "The remaining notes are on the crystal's structure and ground state.", "In an intermetallic compound, boride, carbide or silicide of a transition metal, the gap in r²SCAN can be too wide as well as too narrow."], "caution": "Some of these results are doubtful; see the notes after them.", "values": {"refractive_index_at_long_wavelengths": 5.03, "electronic_permittivity": 25.3, "refractive_index_at_589_nm": 5.78, "abbe_number": null, "onset_of_direct_absorption_at_1_per_μm_eV": 1.01, "onset_above_band_gap_eV": 0.07, "onset_of_direct_absorption_at_10_per_μm_eV": 1.43, "direct_absorption_at_589_nm_per_μm": 51, "efficiency_of_an_ideal_solar_cell_0.5_μm_thick_by_direct_absorption_percent": 28.4}, "structure": {"cell": {"a": 6.061}, "sites": [["Ti", "4a", 0, 0, 0], ["Ru", "4c", 0.25, 0.25, 0.25], ["Ir", "4d", 0.75, 0.75, 0.75], ["Al", "4b", 0.5, 0.5, 0.5]], "relaxed_in": "r²SCAN", "starting_structure": "a calculated one from the Open Quantum Materials Database"}, "ground_state": {"method": "r²SCAN", "program": "dft", "energy_above_hull_meV_per_atom": 0, "magnetic_order": "none"}, "notes_on_the_results": {"notes": ["Every transition is moved up by 0.49 eV, which makes the least direct gap 1.01 eV, as in HSE06. The band gap in HSE06 is 0.94 eV, and without phonons nothing is absorbed between the two.", "The transition across r²SCAN's least direct gap, at Γ, is allowed: its Kane energy 2|p|²/m is 3.02 eV, as a mean over polarisations. Several states lie at each end, and the Kane energy is summed over those at one end.", "Up to 8 eV, the mean ε₂, smoothed, has peaks of 28 at 2.4 eV and 32 at 4.0 eV.", "Light of 589 nm lies above the direct gap, so the index there is the real part of a complex one, which we haven't tested and which can change fast with the wavelength. The index doesn't rise from 656 nm to 486, where it is 6.37 and 5.01, so it has no Abbe number.", "Sunlight (AM1.5G) offers 51.5 mA/cm² above the band gap of 0.94 eV, of which a film 500 nm thick on a mirror, with no reflection at its front, absorbs 47.5 by direct transitions. With only the radiative loss of a perfect absorber with that gap, a film's efficiency would be 28.4%."]}, "run_times": {"this_property": ["HSE06 single point with band energies (4 atoms, 7×7×7 k-mesh, bands at 1 k-point): 13 s on 16 vCPUs (AMD EPYC).", "r²SCAN single point with independent-particle optics, 2 runs (4 atoms, 8×8×8 k-mesh): 8 s (1 k-point for the optics, 21 empty bands) and 18 s (28 empty bands) on 4 vCPUs (AMD EPYC).", "Together these used 5.2 vCPU-minutes."]}}